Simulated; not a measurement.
{"formula": "SrNiPdGe2", "space_group": "I-4m2", "property": "orbital make-up of the electronic states", "method": {"name": "r²SCAN, with Löwdin's projections of the states", "program": "our DFT code", "known_error": "In our tests on 61 crystals, our DFT code and VASP agreed within 0.05 eV on a centre and 1 point on a share nine times in ten, but another choice of orbitals often changes a share by 10 to 60% of itself, and typically moves a centre by 0.1 eV, or by 0.3 for an early metal's d and 0.7 for a metal's p."}, "notes": ["Our DFT code projects the states on free atoms' orbitals, made orthogonal by Löwdin's method, and our own script averages over energy, so counts and shares are approximate.", "A shell's centre is the mean energy of the middle 80% of its filled states, over all its element's atoms, and its marks are the means around their 10% and 90% points. Its count includes its share of the bonds, so a formally empty shell has one too.", "Energies are from the Fermi level, and states are counted down to −12 eV, or −17 for Ge 4s and Ge 4p. A shell may have gaps between its marks, so its centre is a mean and needn't be a level. Weight in a distant band can pull a mark far out, and the centre too.", "Densities of states are of both spins, and are converged to about 5%, except beside narrow peaks and in dips. Those at the Fermi level are averaged over about 0.1 eV, so beside a steep edge they take in its tail.", "The rest of the states lies in shells that aren't named, such as most elements' outer s, or in no orbital, as between the atoms. Most metals' empty p shells aren't projected on, so their neighbours' counts and shares take in part of that weight.", "The empty d shell of Sr is projected on for the shares, and not for the counts.", "The d shell of Sr is wide enough to take in part of the neighbours' states, so its weight at the Fermi level can be too high."], "structure": {"cell": {"a": 4.283, "c": 10.289}, "sites": [["Sr", "2a", 0, 0, 0], ["Ni", "2c", 0, 0.5, 0.25], ["Pd", "2d", 0, 0.5, 0.75], ["Ge", "4e", 0, 0, 0.3662]], "relaxed_in": "r²SCAN", "starting_structure": "a calculated one from the Alexandria database"}, "values": {"filled_shells": {"Ni 3d": {"electrons_per_atom": 8.9, "centre_eV": -1.79, "lower_mark_eV": -2.8, "upper_mark_eV": -0.7}, "Pd 4d": {"electrons_per_atom": 9.3, "centre_eV": -3.76, "lower_mark_eV": -5.1, "upper_mark_eV": -1.9}, "Ge 4s": {"electrons_per_atom": 1.5, "centre_eV": -8.83, "lower_mark_eV": -10.2, "upper_mark_eV": -3.4}, "Ge 4p": {"electrons_per_atom": 3.2, "centre_eV": -3.06, "lower_mark_eV": -5.5, "upper_mark_eV": -0.6}}, "states_at_the_fermi_level_per_eV_per_atom": 0.59, "mean_states_per_eV_per_atom_in_ranges_from_the_fermi_level": {"−1.5 to 0 eV": 0.64, "−0.3 to 0 eV": 0.6, "0 to 0.3 eV": 0.56, "0 to 1.5 eV": 0.4}, "shares_at_the_fermi_level_percent": {"Ge 4p": 34, "Ni 3d": 29, "Sr 4d": 15, "Pd 4d": 12, "Ge 4s": 3, "the rest": 7}, "states_at_the_fermi_level_per_eV_per_atom_of_its_element": {"Sr 4d": 0.45, "Ni 3d": 0.86, "Pd 4d": 0.35, "Ge 4s": 0.048, "Ge 4p": 0.49}}, "ground_state": {"method": "r²SCAN", "program": "our DFT code", "energy_above_hull_meV_per_atom": 33, "magnetic_order": "none"}, "notes_on_the_results": {"notes": ["Within 1.5 eV of the Fermi level the density of states, per eV and atom and averaged over about 0.1 eV, is highest (1.48) at the lower end of that range. Within 1.5 eV of the Fermi level it is lowest (0.27) at the upper end of that range."]}, "run_times": {"this_property": ["Our DFT code, r²SCAN single point with density of states, 2 runs (5 atoms, 9×9×9 k-mesh, 17×17×17 k-mesh for the density of states): 53 to 66 s each on 4 vCPUs (AMD EPYC).", "Of these, the runs added for the analysis of the shells (methods run: r²SCAN) used 4.4 vCPU-minutes.", "Of these, the runs added for the analysis of the Fermi level (methods run: r²SCAN) used 3.5 vCPU-minutes.", "A calculation may also rest on runs that weren't added for it."]}}